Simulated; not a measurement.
{"formula": "LaY2Pt4", "space_group": "Immm", "property": "relaxed structure and formation energy", "method": {"name": "r²SCAN", "program": "our DFT code", "known_error": "On alloys and other crystals with few anions or none in our tests, it missed measured formation enthalpies by 0.05 eV per atom and volumes by 1.5% on average. Its competing phases and elements may have used any of our builds. Put on one zero, their energies agreed within 0.13 meV per atom in nine of ten, but about one magnetic run in fifty ended in another state."}, "notes": ["A learned potential took the relaxation's first steps, and DFT finished it. No distortion of lower symmetry was looked for, except any that an order of spins or orbitals brings, so the crystal may be unstable against one.", "The values with spin–orbit coupling rest on a further run, with no atom moved. All the others leave it out. In our tests on six compounds, our DFT code and VASP differed by 0.01 eV per atom on average in the coupling's effect on the formation energy.", "The hull is built from a list of measured and predicted phases of these elements, in the same method. Most of those were relaxed by a learned potential and then loosely by DFT, which in a few left the potential's cell as it was.", "In our tests the cohesive energies of 22 transition metals missed by 0.4 eV per atom on average, and a compound carries its elements' errors in proportion.", "The states at the Fermi level are averaged over about 0.1 eV.", "A label such as Pt1 counts that element's sites, in the structure's order.", "The formation energy is relative to double hcp La, hcp Y (ferromagnetic in r²SCAN, unlike the real metal; the moments lower that metal by about 40 meV per Y atom) and fcc Pt.", "Our list of phases has no other structure of this formula, so none was compared."], "values": {"formation_energy_eV_per_atom": -1.265, "energy_above_hull_meV_per_atom": 9, "cohesive_energy_eV_per_atom": 6.25, "band_gap_eV": 0.0, "states_at_fermi_level_per_eV_per_atom": 0.55, "unenhanced_sommerfeld_coefficient_mJ_per_K2_per_mol_of_atoms": 1.3, "density_g_per_cm3": 11.56, "volume_Å3_per_atom": 22.52, "magnetic_order": "none", "formation_energy_with_spin_orbit_eV_per_atom": -1.223, "band_gap_with_spin_orbit_eV": 0.0, "states_at_fermi_level_with_spin_orbit_per_eV_per_atom": 0.61, "dimensions_of_bonding": 3, "is_polar": false, "nearest_neighbours_Å": {"Pt–Pt": 2.64, "Y–Pt": 2.86, "La–Pt": 3.18}, "neighbours": {"La": "12 Pt (8 at 3.18 and 4 at 3.62 Å) and 2 La at 3.93 Å", "Y": "7 Pt (1 at 2.86, 4 at 2.94 and 2 at 2.99 Å)", "Pt1": "3 Pt (1 at 2.64 and 2 at 2.72 Å), 2 Y at 2.99 Å and 4 La at 3.18 Å", "Pt2": "2 Pt at 2.72 Å, 5 Y (1 at 2.86 and 4 at 2.94 Å) and 2 La at 3.62 Å"}, "shortest_distances_of_other_pairs_Å": {"Y–Y": 3.71}, "lowest_mixture_of_other_formulas": [{"formula": "Y3Pt4", "space_group": "R-3", "share_of_atoms": 0.667, "formation_energy_eV_per_atom": -1.296, "structure_is_by_analogy": true}, {"formula": "La3Pt4", "space_group": "R-3", "share_of_atoms": 0.333, "formation_energy_eV_per_atom": -1.23, "structure_is_from": "the Materials Project"}], "energy_above_that_mixture_meV_per_atom": 9}, "structure": {"cell": {"a": 3.928, "b": 4.237, "c": 18.94}, "sites": [["La", "2a", 0, 0, 0], ["Y", "4j", 0.5, 0, 0.3114], ["Pt", "4i", 0, 0, 0.4302], ["Pt", "4j", 0.5, 0, 0.1602]], "relaxed_in": "r²SCAN", "before_relaxation": {"source": "a guess, made by putting other elements into another crystal's structure, and relaxing or resizing it with learned potentials", "space_group": "Immm", "cell": {"a": 3.843, "b": 4.334, "c": 18.805}, "sites": [["La", "2a", 0, 0, 0], ["Y", "4j", 0.5, 0, 0.3118], ["Pt", "4i", 0, 0, 0.4301], ["Pt", "4j", 0.5, 0, 0.1589]]}}, "notes_on_the_results": {"notes": ["The relaxed crystal is itself among the listed phases, one built by analogy with a form of LaY₂Si₄.", "No lower state came from starting with parallel or opposed spins."]}, "run_times": {"relaxation_and_ground_state": ["The learned potential PET-MAD, first guess at the structure, which DFT may not use (7 atoms): 11 s on 4 vCPUs (AMD EPYC).", "Our DFT code, r²SCAN single point, 7 runs (7 atoms): from 9 s (200 k-points, light settings) to 19 s (200 k-points, spin-polarised, light settings) on 4 vCPUs (AMD EPYC), summing to 92 s.", "Our DFT code, r²SCAN single point, 4 runs (14 atoms, 100 k-points, spin-polarised, light settings): 12 to 15 s each on 16 vCPUs (AMD EPYC), summing to 55 s.", "Our DFT code, r²SCAN relaxation, 2 runs (7 atoms, 6 steps): 10 s (240 k-points) and 15 s (560 k-points) on 16 vCPUs (AMD EPYC).", "Our DFT code, r²SCAN single point with band energies (7 atoms, 320 k-points, bands at 229 k-points): 10 s on 16 vCPUs (AMD EPYC).", "Our DFT code, r²SCAN single point with density of states (7 atoms, 144 k-points, 1,152-point k-mesh for the density of states): 17 s on 4 vCPUs (AMD EPYC).", "Our DFT code, r²SCAN+SOC single point with density of states (7 atoms, 144 k-points, 1,152-point k-mesh for the density of states): 27 s on 16 vCPUs (AMD EPYC).", "Together these used 39 vCPU-minutes."]}}